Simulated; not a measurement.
{"title": "Co-reactant's ligand exchange, on α-cristobalite SiO₂(101) with 4.9 single silanols per nm²: first SiPh(OMe)₃ binds at O–H and loses OMe as MeOH; and in this step H₂O replaces the grafted group's Ph with OH, releasing C₆H₆", "sort": "co-reactant's ligand exchange", "process": "Steps of this sort occur in a co-reactant's half-cycle of atomic layer deposition. These molecules and this surface are one of many combinations that were calculated for comparison, and need not be a working process.", "equation": "O–SiPh(OMe)₂* + H₂O → O–Si(OH)(OMe)₂* + C₆H₆", "notation": "A star marks what is bound to the surface. The atoms before a grafted atom count the surface's hydrogens that its ligands have taken, and it may be bonded to more. Ph is phenyl and OMe is methoxo.", "surface": "α-cristobalite SiO₂(101) with 4.9 single silanols per nm², carrying the product of O–H* + SiPh(OMe)₃ → O–SiPh(OMe)₂* + MeOH. Its Si atom is bonded to one O of the face's own", "molecules": ["SiPh(OMe)₃, trimethoxy(phenyl)silane", "H₂O, water", "C₆H₆, benzene"], "series": [{"series": "on α-cristobalite SiO₂(101) with 4.9 single silanols per nm²: first Si(OMe)₃L binds at O–H and loses OMe as MeOH; and in this step H₂O replaces the grafted group's L with OH, releasing HL", "what_changes": "the ligand L", "here": "Ph"}, {"series": "on α-cristobalite SiO₂(101) with 4.9 single silanols per nm²: first SiPh(OMe)₃ binds at O–H and loses OMe as MeOH; and in this step H₂O replaces the grafted group's L with OH, releasing HL", "what_changes": "which ligand L reacts", "here": "Ph"}], "method": {"slab": "The slab was cut from the bulk crystal, with two sheets of tetrahedra. Its lowest layers are held at the bulk's places, and their cut bonds are capped with H. Its top was annealed with the learned potential PET-MAD-S 1.6, and r²SCAN+rVV10 then chose among several forms. The cell has r²SCAN+rVV10's own lattice constants. For this record DFT relaxed all but the 40 held atoms of the slab's 133 (Si₃₃C₈H₂₆O₆₆), in a periodic cell of 12.86 by 12.86 Å at 99° (1.63 nm²) that is 27.5 Å high.", "dft": "Plane-wave PAW DFT in our DFT code, with a cutoff of 540 eV (around which the plane waves fade out), the Γ point alone, Gaussian smearing of 0.01 eV and a dipole correction. Each gas is one molecule in a box, at the same cutoff. Structures were converged on r²SCAN+rVV10's own forces, to 0.03 eV/Å unless a doubt says otherwise, by our optimiser, in which a learned potential only chooses the next point. Each energy is then a single point with a search for lower electronic states, magnetic ones included. The values in HSE06-D3(BJ), rev-vdW-DF2, RPBE and ωB97M-V are such single points on r²SCAN+rVV10's structures, and not those methods' own minima or saddles. RPBE has no dispersion term, so can put a state that dispersion binds, as it does a large adsorbed molecule, far too high. The values on a finer k-mesh are single points on the same structures. VASP 6.6.1 repeated r²SCAN+rVV10's single points, with its own PAW datasets and a cutoff of 600 eV.", "search": "Paths were searched with the potential PET-MAD (PET-MAD-S 1.6, learned from r²SCAN without spin), with D3(BJ) added. From 2 choices of reacting atoms it relaxed 219 poses with the bonds half made, tried to climb from 32 of them to saddles, and drove the bonds from 20 other starts, and found 48 paths, repeats included. The choices were of these sorts: at the grafted Si, with the molecule's hydrogen going straight to the Ph; at the grafted Si, with the molecule's proton passed on by an OH bonded to one Si. A second learned potential made 156 further searches for saddles and relaxed 200 poses of the adsorbed gas. 4 of the lowest paths were then tried in DFT. The record gives one that runs downhill from the gas if there is one, and otherwise the lowest, preferring those without side reactions. Each saddle has a negative curvature in DFT, and was followed down on both sides. A lower path, or another reaction altogether, may exist. Any barrier between the gas and the path's start wasn't searched for in DFT.", "clusters": "A value “on a cluster” is the slab's in ωB97M-V, plus the named method's less ωB97M-V's on C6H10O4Si, which is cut from each structure around the reacting atoms, with H on its 3 cut bonds. A gas is its own cluster. Those runs are our DFT code's, all-electron and scalar-relativistic, with the functionals in x2c-TZVPPall with added diffuse functions, and with no counterpoise correction. CCSD(T) is on restricted Hartree–Fock orbitals, with a frozen core and frozen natural orbitals, in x2c-TZVPPall, and MP2 adds the step to x2c-QZVPPall with diffuse functions, without extrapolating. Whatever the cluster leaves out, such as most of a molecule's binding by dispersion, stays the hybrid's. As a test of the cut, the change from r²SCAN+rVV10 to ωB97M-V in the barrier differs by 0.03 eV between cluster and slab, or 1% of that value.", "zero_point_terms": "They are harmonic, from the vibrations of 18 atoms at and around the reacting bonds, with all the others held. Each is for r²SCAN+rVV10's own states, and needn't suit a method whose value is between others.", "warnings": "The optimiser's points go through the program's interface for dynamics, which can warn of a trajectory's energy whenever the search jumps to an unrelated structure. A real change of electronic state at a given structure shows against its single point, and is then listed as a doubt."}, "known_errors": ["This sort of step missed our check against measurements. Against 4 measured apparent activation energies, of silanes with silica's OH and of water with Al–CH₃, with zero-point terms added, r²SCAN+rVV10 was off by 0.27 eV on average (31% of their mean size), and too low in 2. On the same structures the error was 0.26 eV (30%) in HSE06-D3(BJ), 0.28 eV (33%) in rev-vdW-DF2, 0.48 eV (56%) in RPBE. Of 5 differences over 0.3 eV between those cases, r²SCAN+rVV10 had the right sign in 3, and was off by 0.45 eV (55%) on average. One reference was measured in supercritical CO₂, and one is our slope through two measured rates. No barrier of a metal precursor, or on a nitride, was checked. As a rough test of energies, one molecule's ligand exchanges in r²SCAN+rVV10 released this share of a whole cycle's measured heat, which includes the film's condensation: 72% for Al₂O₃.", "In 97 random steps of this kind, searched with one potential, a second search with twice the tries found a path more than 0.1 eV lower, or one with no barrier, in 16, where barriers averaged 0.9 eV. Three slower ones hadn't ended, and neither search can find a mechanism that wasn't among its routes.", "On our structures, mostly of non-metals, VASP's single points repeated 133 of r²SCAN+rVV10's barriers to 0.008 eV on average (1% of their mean size), and 159 reaction energies to 0.012 eV (1%). A finer k-mesh moved such values by under 0.01 eV on average (under 1%), and by 0.17 eV at most.", "Energies are electronic ones, extrapolated to no smearing, with no zero-point, thermal or entropy terms and no spin–orbit coupling. They hold for this slab and coverage, and the slab's size wasn't varied for this case."], "reacting_bonds": {"site_and_mechanism": "at the grafted Si, with the molecule's hydrogen going straight to the Ph", "bonds_to_form": ["H135–C118", "Si112–O134"], "bonds_to_break": ["O134–H135", "Si112–C118"]}, "outcome": "One saddle was found on the path.", "values": [{"quantity": "barrier", "definition": "The energy of the saddle less that of the adsorbed complex. The path itself starts 0.10 eV above the latter, and no barrier between those two was calculated.", "eV": {"r²SCAN+rVV10": 2.08, "CCSD(T) on a cluster": 2.42, "HSE06-D3(BJ)": 2.3, "rev-vdW-DF2": 2.02, "RPBE": 2.2, "ωB97M-V": 2.33, "r²SCAN+rVV10 on a finer k-mesh": 2.08, "r²SCAN+rVV10 in VASP": 2.1}, "agreement": "The slab's 4 methods with dispersion span 0.31 eV, or 15% of r²SCAN+rVV10's value.", "zero_point_term_to_add_eV": {"r²SCAN+rVV10": -0.14}}, {"quantity": "saddle's energy from the gas", "definition": "The energy of the saddle less that of the reactants apart. It's negative where the saddle lies below the gas's level.", "eV": {"r²SCAN+rVV10": 1.31, "CCSD(T) on a cluster": 1.71, "HSE06-D3(BJ)": 1.56, "rev-vdW-DF2": 1.35, "RPBE": 2.02, "ωB97M-V": 1.61, "r²SCAN+rVV10 on a finer k-mesh": 1.31, "r²SCAN+rVV10 in VASP": 1.32}, "agreement": "The slab's 4 methods with dispersion agree on the sign, and span 0.30 eV, or 23% of r²SCAN+rVV10's value. RPBE, without dispersion, has the same sign as r²SCAN+rVV10.", "zero_point_term_to_add_eV": {"r²SCAN+rVV10": -0.02}}, {"quantity": "reverse barrier", "definition": "The energy of the saddle less that of the path's end.", "eV": {"r²SCAN+rVV10": 2.55, "CCSD(T) on a cluster": 2.91, "HSE06-D3(BJ)": 2.68, "rev-vdW-DF2": 2.44, "RPBE": 2.76, "ωB97M-V": 2.81, "r²SCAN+rVV10 on a finer k-mesh": 2.55, "r²SCAN+rVV10 in VASP": 2.54}, "agreement": "The slab's 4 methods with dispersion span 0.37 eV, or 15% of r²SCAN+rVV10's value.", "zero_point_term_to_add_eV": {"r²SCAN+rVV10": -0.14}}, {"quantity": "adsorption energy", "definition": "The energy of the adsorbed complex less that of the reactants apart. It's negative where the gas binds, before it reacts. Only places near the reacting sites were searched.", "eV": {"r²SCAN+rVV10": -0.77, "CCSD(T) on a cluster": -0.71, "HSE06-D3(BJ)": -0.74, "rev-vdW-DF2": -0.67, "RPBE": -0.18, "ωB97M-V": -0.72, "r²SCAN+rVV10 on a finer k-mesh": -0.77, "r²SCAN+rVV10 in VASP": -0.78}, "agreement": "The slab's 4 methods with dispersion agree on the sign, and span 0.10 eV, or 13% of r²SCAN+rVV10's value. RPBE, without dispersion, has the same sign as r²SCAN+rVV10.", "zero_point_term_to_add_eV": {"r²SCAN+rVV10": 0.12}}, {"quantity": "reaction energy", "definition": "The energy of the products apart less that of the reactants apart. It's negative where the step releases energy. The surface after was relaxed from this path's end, and may not be in its lowest form.", "eV": {"r²SCAN+rVV10": -0.87, "CCSD(T) on a cluster": -0.81, "HSE06-D3(BJ)": -0.72, "rev-vdW-DF2": -0.78, "RPBE": -1.06, "ωB97M-V": -0.81, "r²SCAN+rVV10 on a finer k-mesh": -0.87, "r²SCAN+rVV10 in VASP": -0.85}, "agreement": "The slab's 4 methods with dispersion agree on the sign, and span 0.15 eV, or 17% of r²SCAN+rVV10's value. RPBE, without dispersion, has the same sign as r²SCAN+rVV10.", "zero_point_term_to_add_eV": {"r²SCAN+rVV10": 0.07}}, {"quantity": "reaction energy to the lowest product found", "definition": "The same equation's energy, to the lowest product of a separate search over sites and conformers, which a learned potential proposed and DFT relaxed. No path to that product was calculated. This case's series take this value. Its route or site, before it relaxed: at the grafted Si, with the molecule's hydrogen going straight to the Ph. In it Si112 is bonded to O125, O98, O130 and O134; O134 is bonded to H136 and Si112.", "eV": {"r²SCAN+rVV10": -1.1, "HSE06-D3(BJ)": -0.95, "rev-vdW-DF2": -0.99, "RPBE": -1.15, "ωB97M-V": -1.04, "r²SCAN+rVV10 on a finer k-mesh": -1.1, "r²SCAN+rVV10 in VASP": -1.09}, "agreement": "The slab's 4 methods with dispersion agree on the sign, and span 0.15 eV, or 14% of r²SCAN+rVV10's value. RPBE, without dispersion, has the same sign as r²SCAN+rVV10."}, {"quantity": "reaction energy before anything leaves", "definition": "The energy of the path's end less that of the reactants apart.", "eV": {"r²SCAN+rVV10": -1.24, "CCSD(T) on a cluster": -1.2, "HSE06-D3(BJ)": -1.12, "rev-vdW-DF2": -1.09, "RPBE": -0.74, "ωB97M-V": -1.2, "r²SCAN+rVV10 on a finer k-mesh": -1.24, "r²SCAN+rVV10 in VASP": -1.23}, "agreement": "The slab's 4 methods with dispersion agree on the sign, and span 0.15 eV, or 12% of r²SCAN+rVV10's value. RPBE, without dispersion, has the same sign as r²SCAN+rVV10.", "zero_point_term_to_add_eV": {"r²SCAN+rVV10": 0.11}}, {"quantity": "desorption energy of what leaves", "definition": "The energy of the products apart less that of the path's end. It includes the surface's relaxation afterwards, and no barrier to it was searched for.", "eV": {"r²SCAN+rVV10": 0.37, "CCSD(T) on a cluster": 0.39, "HSE06-D3(BJ)": 0.41, "rev-vdW-DF2": 0.31, "RPBE": -0.32, "ωB97M-V": 0.39, "r²SCAN+rVV10 on a finer k-mesh": 0.37, "r²SCAN+rVV10 in VASP": 0.38}, "agreement": "The slab's 4 methods with dispersion agree on the sign, and span 0.10 eV, or 27% of r²SCAN+rVV10's value. RPBE, without dispersion, has the opposite sign to r²SCAN+rVV10.", "zero_point_term_to_add_eV": {"r²SCAN+rVV10": -0.04}}], "rate_constants": {"about": "log₁₀ of rates in s⁻¹ over one saddle at one site, by harmonic transition-state theory. Each takes its method's energies, and r²SCAN+rVV10's quantum vibrations of the atoms that the zero-point terms cover, with those under 50 cm⁻¹ raised to that. The spread is that of the methods with dispersion. It isn't the whole error, since tunnelling, other paths, anharmonic motion and the other atoms' entropy are left out. None is given where a barrier is too low for the theory, or from a molecule that the method binds by under 3kT. They haven't been checked against measurements, and aren't rates of growth or etching.", "tables": [{"of": "From the gas over the saddle. It's for a free site and an ideal gas at 1 Torr, and holds while adsorbed molecules mostly desorb again. None is given where they would mostly fill the site.", "rates": [{"celsius": 100, "log10_per_second": {"r²SCAN+rVV10": -15.4, "CCSD(T) on a cluster": -20.8, "HSE06-D3(BJ)": -18.7, "rev-vdW-DF2": -16.0, "RPBE": -24.9, "ωB97M-V": -19.5}, "spread_in_decades": 5.4}, {"celsius": 200, "log10_per_second": {"r²SCAN+rVV10": -11.8, "CCSD(T) on a cluster": -16.1, "HSE06-D3(BJ)": -14.5, "rev-vdW-DF2": -12.3, "RPBE": -19.3, "ωB97M-V": -15.1}, "spread_in_decades": 4.3}, {"celsius": 300, "log10_per_second": {"r²SCAN+rVV10": -9.4, "CCSD(T) on a cluster": -13.0, "HSE06-D3(BJ)": -11.6, "rev-vdW-DF2": -9.8, "RPBE": -15.7, "ωB97M-V": -12.1}, "spread_in_decades": 3.6}, {"celsius": 400, "log10_per_second": {"r²SCAN+rVV10": -7.8, "CCSD(T) on a cluster": -10.8, "HSE06-D3(BJ)": -9.6, "rev-vdW-DF2": -8.1, "RPBE": -13.1, "ωB97M-V": -10.1}, "spread_in_decades": 3.0}]}, {"of": "From the adsorbed complex over the saddle. The molecule can desorb instead, so this doesn't rank gases by how readily they react.", "rates": [{"celsius": 100, "log10_per_second": {"r²SCAN+rVV10": -13.5, "CCSD(T) on a cluster": -18.2, "HSE06-D3(BJ)": -16.5, "rev-vdW-DF2": -12.8, "RPBE": null, "ωB97M-V": -16.9}, "spread_in_decades": 5.4}, {"celsius": 200, "log10_per_second": {"r²SCAN+rVV10": -8.0, "CCSD(T) on a cluster": -11.6, "HSE06-D3(BJ)": -10.3, "rev-vdW-DF2": -7.4, "RPBE": null, "ωB97M-V": -10.7}, "spread_in_decades": 4.2}, {"celsius": 300, "log10_per_second": {"r²SCAN+rVV10": -4.4, "CCSD(T) on a cluster": -7.4, "HSE06-D3(BJ)": -6.3, "rev-vdW-DF2": -3.9, "RPBE": null, "ωB97M-V": -6.6}, "spread_in_decades": 3.5}, {"celsius": 400, "log10_per_second": {"r²SCAN+rVV10": -1.9, "CCSD(T) on a cluster": -4.4, "HSE06-D3(BJ)": -3.5, "rev-vdW-DF2": -1.4, "RPBE": null, "ωB97M-V": -3.7}, "spread_in_decades": 3.0}]}, {"of": "Backwards from the path's end over the saddle. The molecule can desorb instead, so this doesn't rank gases by how readily they react.", "rates": [{"celsius": 100, "log10_per_second": {"r²SCAN+rVV10": -20.6, "CCSD(T) on a cluster": -25.5, "HSE06-D3(BJ)": -22.4, "rev-vdW-DF2": -19.1, "RPBE": null, "ωB97M-V": -24.2}, "spread_in_decades": 6.4}, {"celsius": 200, "log10_per_second": {"r²SCAN+rVV10": -13.7, "CCSD(T) on a cluster": -17.6, "HSE06-D3(BJ)": -15.2, "rev-vdW-DF2": -12.5, "RPBE": null, "ωB97M-V": -16.6}, "spread_in_decades": 5.1}, {"celsius": 300, "log10_per_second": {"r²SCAN+rVV10": -9.2, "CCSD(T) on a cluster": -12.4, "HSE06-D3(BJ)": -10.4, "rev-vdW-DF2": -8.3, "RPBE": null, "ωB97M-V": -11.6}, "spread_in_decades": 4.1}, {"celsius": 400, "log10_per_second": {"r²SCAN+rVV10": -6.1, "CCSD(T) on a cluster": -8.8, "HSE06-D3(BJ)": -7.1, "rev-vdW-DF2": -5.2, "RPBE": null, "ωB97M-V": -8.1}, "spread_in_decades": 3.6}]}]}, "states": {"about": "All of these are r²SCAN+rVV10's, unless a key names another method. An atom's number is its place in the cell, and a bonded neighbour is any atom within about 1.3 times the sum of the covalent radii, which at a saddle can be a mere contact. Energies count from the surface before the step, with any arriving gas far away. An imaginary wavenumber is from DFT's curvature along a direction that the optimiser's model gave, so its size is a lower limit. Stiff vibrations are the harmonic ones above 1300 cm⁻¹, of the atoms around the reacting bonds alone. A slab's gap and edges are those of the whole thin slab at its k-points, surface states and underside included, so they aren't the material's own. Where a molecule has no bound empty level, its LUMO is a state of its box. The dipole is the whole cell's, and is positive where its positive end is on top.", "in_order": [{"state": "the surface before the step", "is": "a minimum", "lengths_Å": {"Si112–C118": 1.84}, "bonded_neighbours_Å": {"Si112": "O98 1.61, O130 1.64, O125 1.64, C118 1.84", "C118": "C113 1.40, C117 1.40, Si112 1.84"}, "bader_charges_e": {"Si112": 3.24, "C118": -0.77}, "gap_eV": {"r²SCAN+rVV10": 5.09, "HSE06-D3(BJ)": 5.83}, "band_edges_from_the_vacuum_eV": {"r²SCAN+rVV10": {"highest_filled": -6.55, "lowest_empty": -1.46}, "HSE06-D3(BJ)": {"highest_filled": -6.97, "lowest_empty": -1.13}}, "dipole_e_Å": 0.51}, {"state": "the arriving gas", "is": "a molecule of H₂O", "lengths_Å": {"O134–H135": 0.96}, "stiff_vibrations_per_cm": [1642, 3811, 3913], "bonded_neighbours_Å": {"O134": "H135 0.96, H136 0.96", "H135": "O134 0.96"}, "bader_charges_e": {"O134": -1.13, "H135": 0.57}, "homo_lumo_gap_eV": {"r²SCAN+rVV10": 7.22, "HSE06-D3(BJ)": 7.97}}, {"state": "the adsorbed complex", "is": "a minimum off the path, the lowest that was found with the gas whole, which may lie at another site", "energy_eV": -0.77, "lengths_Å": {"O134–H135": 0.97, "O134–H111": 1.65, "H136–O100": 1.79}, "bonded_neighbours_Å": {"O100": "H104 0.97, Si76 1.63", "H111": "O108 0.99", "O134": "H135 0.97, H136 0.98", "H135": "O134 0.97", "H136": "O134 0.98"}, "bader_charges_e": {"O100": -1.46, "H111": 0.66, "O134": -1.22, "H135": 0.61, "H136": 0.62, "sum over the atoms from the gas": 0.01}, "gap_eV": {"r²SCAN+rVV10": 5.07, "HSE06-D3(BJ)": 5.84}, "dipole_e_Å": 0.35}, {"state": "the path's start", "is": "a minimum", "energy_eV": -0.67, "lengths_Å": {"H135–C118": 2.48, "Si112–O134": 3.94, "O134–H135": 0.96, "Si112–C118": 1.85}}, {"state": "the saddle", "is": "a saddle", "energy_eV": 1.31, "lengths_Å": {"H135–C118": 1.29, "Si112–O134": 1.85, "O134–H135": 1.32, "Si112–C118": 2.08}, "angles_deg": {"O134–H135–C118": 148, "Si112–C118–H135": 63, "H135–O134–Si112": 71, "C118–Si112–O134": 79}, "imaginary_wavenumber_per_cm": 914, "bonded_neighbours_Å": {"Si112": "O98 1.63, O130 1.66, O125 1.69, O134 1.85, H135 1.88, C118 2.08", "C118": "H135 1.29, C117 1.41, C113 1.41, Si112 2.08", "O134": "H136 0.97, Si112 1.85", "H135": "C118 1.29, Si112 1.88"}, "bader_charges_e": {"Si112": 3.26, "C118": -0.61, "O134": -1.31, "H135": 0.42}, "gap_eV": {"r²SCAN+rVV10": 4.18, "HSE06-D3(BJ)": 5.15}, "dipole_e_Å": 0.5}, {"state": "the path's end", "is": "a minimum", "energy_eV": -1.24, "lengths_Å": {"H135–C118": 1.08, "Si112–O134": 1.62, "O134–H135": 2.53, "Si112–C118": 3.9}, "bonded_neighbours_Å": {"Si112": "O125 1.61, O98 1.62, O134 1.62, O130 1.64", "C118": "H135 1.08, C117 1.39, C113 1.39", "O134": "H136 0.96, Si112 1.62", "H135": "C118 1.08"}, "bader_charges_e": {"Si112": 3.34, "C118": -0.03, "O134": -1.45, "H135": 0.05}, "gap_eV": {"r²SCAN+rVV10": 5.31, "HSE06-D3(BJ)": 5.96}, "dipole_e_Å": 0.16}, {"state": "the surface after the step", "is": "a minimum", "lengths_Å": {"Si112–O134": 1.62}, "stiff_vibrations_per_cm": [3787], "bonded_neighbours_Å": {"Si112": "O125 1.61, O134 1.62, O98 1.62, O130 1.63", "O134": "H136 0.96, Si112 1.62"}, "bader_charges_e": {"Si112": 3.34, "O134": -1.45}, "gap_eV": {"r²SCAN+rVV10": 5.89, "HSE06-D3(BJ)": 6.98}, "band_edges_from_the_vacuum_eV": {"r²SCAN+rVV10": {"highest_filled": -7.41, "lowest_empty": -1.53}, "HSE06-D3(BJ)": {"highest_filled": -8.3, "lowest_empty": -1.31}}, "dipole_e_Å": -0.06}, {"state": "the leaving gas", "is": "a molecule of C₆H₆", "lengths_Å": {"H135–C118": 1.08}, "bonded_neighbours_Å": {"C118": "H135 1.08, C113 1.39, C117 1.39", "H135": "C118 1.08"}, "bader_charges_e": {"C118": -0.01, "H135": 0.01}, "homo_lumo_gap_eV": {"r²SCAN+rVV10": 5.53, "HSE06-D3(BJ)": 6.27}}]}, "structures": {"about": "Positions in Å of the reacting groups and the atoms that hold them, with the vacuum along +z. The slab is periodic in its plane, so two bonded atoms may be printed a cell apart. The minima and saddles are r²SCAN+rVV10's.", "the path's start": "O98 1.29 11.27 13.78; Si112 1.71 11.28 15.33; C113 -0.87 10.20 15.74; C114 -2.04 9.95 16.46; C115 -2.16 10.40 17.76; C116 -1.12 11.11 18.36; C117 0.04 11.37 17.64; C118 0.19 10.92 16.32; H119 -0.79 9.85 14.72; H120 -2.84 9.40 15.98; H121 -3.07 10.21 18.32; H122 -1.23 11.48 19.37; H123 0.83 11.94 18.11; O125 2.94 10.25 15.64; O130 2.30 12.78 15.63; O134 -1.04 14.06 15.82; H135 -0.89 13.15 16.11; H136 -0.23 14.34 15.37", "the saddle": "O98 1.37 11.22 13.76; Si112 1.33 11.60 15.35; C113 -0.13 9.05 15.77; C114 -0.26 7.84 16.45; C115 -0.06 7.81 17.83; C116 0.25 8.98 18.52; C117 0.39 10.17 17.84; C118 0.21 10.23 16.45; H119 -0.31 9.07 14.70; H120 -0.51 6.94 15.91; H121 -0.17 6.88 18.36; H122 0.39 8.94 19.60; H123 0.63 11.08 18.39; O125 2.78 10.87 15.82; O130 1.81 13.11 15.85; O134 -0.36 12.33 15.20; H135 -0.42 11.24 15.94; H136 -0.76 12.23 14.33", "the path's end": "O98 1.41 11.19 13.85; Si112 0.92 11.64 15.33; C113 -1.78 7.76 15.83; C114 -1.66 6.82 16.84; C115 -1.68 7.23 18.17; C116 -1.83 8.58 18.48; C117 -1.96 9.52 17.46; C118 -1.94 9.11 16.14; H119 -1.74 7.45 14.79; H120 -1.52 5.78 16.59; H121 -1.58 6.50 18.96; H122 -1.83 8.90 19.51; H123 -2.05 10.57 17.70; O125 1.28 10.52 16.43; O130 1.70 13.01 15.78; O134 -0.66 11.98 15.28; H135 -2.02 9.85 15.35; H136 -1.04 12.26 14.45"}, "run_times": ["search for the lowest product with the learned potential PET-MAD and D3(BJ), 2 runs (136 to 139 atoms): 518 to 753 s each on 16 vCPUs (AMD EPYC, Intel Xeon).", "first guesses at the step's saddles with the learned potential PET-MAD and D3(BJ), 2 runs (136 to 139 atoms): 324 to 502 s each on 16 vCPUs (AMD EPYC, Intel Xeon).", "relaxations with a learned potential, and not DFT, 3 runs (124 to 136 atoms): 34 to 56 s each on one shared H100.", "checks of the proposed structures with the learned potential PET-MAD and D3(BJ), 3 runs (136 to 139 atoms): 46 to 477 s each on 8 vCPUs (AMD EPYC, Intel Xeon).", "r²SCAN+rVV10 relaxation in our DFT code, with the learned potential PET-MAD choosing the steps, 16 runs (112 to 136 atoms): 40 to 179 s each on 16 vCPUs (AMD EPYC, Intel Xeon).", "r²SCAN+rVV10 single point in our DFT code, with a search for lower electronic states, 21 runs (112 to 136 atoms): 43 to 474 s each on 16 vCPUs (AMD EPYC, AMD EPYC 9755, Intel Xeon, Intel Xeon 6975P-C, Intel Xeon Platinum 8488C).", "r²SCAN+rVV10 relaxation of a molecule in our DFT code, with the learned potential PET-MAD choosing the steps (27 atoms): 42 s on 16 vCPUs (AMD EPYC).", "r²SCAN+rVV10 single point of a molecule in our DFT code, with a search for lower electronic states (27 atoms): 62 s on 16 vCPUs (AMD EPYC).", "search for the step's paths with the learned potential PET-MAD and D3(BJ) (136 atoms): 5,810 s on 16 vCPUs (AMD EPYC).", "searches for saddles and their ends with a learned potential, and not DFT, 3 runs (136 atoms): 42 to 380 s each on one shared H100.", "r²SCAN+rVV10 relaxation of a molecule in our DFT code, with the learned potential PET-MAD choosing the steps, 3 runs (3 to 12 atoms): 12 to 45 s each on 8 vCPUs (AMD EPYC, AMD EPYC 9755).", "r²SCAN+rVV10 single point of a molecule in our DFT code, with a search for lower electronic states, 5 runs (3 to 12 atoms): 15 to 99 s each on 8 vCPUs (AMD EPYC, AMD EPYC 9755, Intel Xeon).", "r²SCAN+rVV10 search for saddles and their ends in our DFT code, with the learned potential PET-MAD choosing the steps (136 atoms): 2,027 s on 16 vCPUs (Intel Xeon).", "rev-vdW-DF2 single point in our DFT code, with a search for lower electronic states, 2 runs (124 to 133 atoms): 63 to 162 s each on 16 vCPUs (AMD EPYC, Intel Xeon).", "RPBE single point in our DFT code, with a search for lower electronic states, 2 runs (124 to 133 atoms): 48 to 58 s each on 16 vCPUs (AMD EPYC).", "HSE06-D3(BJ) single point in our DFT code, with a search for lower electronic states (124 atoms): 320 s on 16 vCPUs (Intel Xeon 6975P-C).", "ωB97M-V single point in our DFT code, with a search for lower electronic states (124 atoms): 1,235 s on 16 vCPUs (AMD EPYC 9755).", "rev-vdW-DF2 single point of a molecule in our DFT code, with a search for lower electronic states, 2 runs (3 to 12 atoms): 11 to 25 s each on 8 vCPUs (AMD EPYC, AMD EPYC 9755).", "RPBE single point of a molecule in our DFT code, with a search for lower electronic states, 2 runs (3 to 12 atoms): 6 to 24 s each on 8 vCPUs (AMD EPYC, AMD EPYC 9755).", "HSE06-D3(BJ) single point of a molecule in our DFT code, with a search for lower electronic states, 2 runs (3 to 12 atoms): 12 to 34 s each on 8 vCPUs (AMD EPYC, AMD EPYC 9755).", "ωB97M-V single point of a molecule in our DFT code, with a search for lower electronic states, 2 runs (3 to 12 atoms): 34 to 125 s each on 8 vCPUs (AMD EPYC, AMD EPYC 9755).", "HSE06-D3(BJ) single point in our DFT code, with a search for lower electronic states (133 atoms): 13 s on one H200.", "ωB97M-V single point in our DFT code, with a search for lower electronic states (133 atoms): 30 s on one H200.", "rev-vdW-DF2 single points on 4 structures in our DFT code, with a search for lower electronic states (136 atoms): 162 s on 16 vCPUs (AMD EPYC 9R45).", "RPBE single points on 4 structures in our DFT code, with a search for lower electronic states (136 atoms): 381 s on 16 vCPUs (Intel Xeon).", "HSE06-D3(BJ) single points on 4 structures in our DFT code, with a search for lower electronic states (136 atoms): 1,691 s on 16 vCPUs (AMD EPYC 9755).", "ωB97M-V single points on 4 structures in our DFT code, with a search for lower electronic states (136 atoms): 10,263 s on 16 vCPUs (Intel Xeon).", "r²SCAN+rVV10 single points on 4 structures in our DFT code, with a search for lower electronic states (136 atoms): 1,034 s on 16 vCPUs (AMD EPYC).", "r²SCAN+rVV10 force constants by finite differences in our DFT code, 5 runs (124 to 136 atoms): 472 to 1,897 s each on 16 vCPUs (AMD EPYC, AMD EPYC 9755, Intel Xeon, Intel Xeon Platinum 8488C).", "r²SCAN+rVV10 force constants by finite differences in our DFT code, 2 runs (3 to 12 atoms): 35 to 395 s each on 8 vCPUs (AMD EPYC, AMD EPYC 9755).", "single points of a molecule or a capped cluster in HSE06-D3(BJ), ωB97M-V, r²SCAN+rVV10, in a triple-zeta basis, in our DFT code, 7 runs (3 to 21 atoms): 4 to 21 s each on 8 vCPUs (AMD EPYC, Intel Xeon).", "CCSD(T) of a molecule or a capped cluster in a triple-zeta basis, with MP2 in a quadruple-zeta one, in our DFT code, 4 runs (18 to 21 atoms): 86 to 302 s each on 32 vCPUs (AMD EPYC, AMD EPYC 9755, Intel Xeon).", "CCSD(T) of a molecule or a capped cluster in a triple-zeta basis, with MP2 in a quadruple-zeta one, in our DFT code, 3 runs (3 to 12 atoms): 4 to 59 s each on 8 vCPUs (AMD EPYC, Intel Xeon)."]}